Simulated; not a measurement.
{"formula": "Ta3VFe2", "space_group": "P4/mmm", "property": "altermagnetism and spin splitting", "method": {"name": "r²SCAN", "program": "dft", "known_error": "Its classing of a given order agreed with a second analysis for all 137 antiferromagnets in our tests, so it is as sure as the calculated order and structure."}, "notes": ["In the calculated order, spins are opposed in all of the Fe–Fe pairs at 2.96 Å and in none at 3.08 Å. The real crystal's pattern can be another.", "The values leave out spin–orbit coupling.", "The remaining notes are on the crystal's structure and ground state.", "r²SCAN puts the magnetic metals Cr, Fe and Co too low in energy beside many of their compounds, so one that has been made can seem unstable, most of all where that element is among its competing phases.", "r²SCAN can give a metal moments that are too large, or that the real one lacks, and can choose the wrong order."], "values": {"is_altermagnet": false, "largest_spin_moment_within_a_sphere_μB": 1.48}, "structure": {"cell": {"a": 3.082, "c": 9.347}, "sites": [["Ta", "1a", 0, 0, 0], ["Ta", "2g", 0, 0, 0.3261], ["V", "1d", 0.5, 0.5, 0.5], ["Fe", "2h", 0.5, 0.5, 0.1586]], "relaxed_in": "r²SCAN", "starting_structure": "a calculated one from the Alexandria database"}, "ground_state": {"method": "r²SCAN", "program": "dft", "energy_above_hull_meV_per_atom": 60, "magnetic_order": "antiferromagnetic"}, "notes_on_the_results": {"notes": ["It isn't an altermagnet, since a translation takes one spin's atoms to the other's, which makes the two spins' bands the same at every k-point. None of the orders that were searched is one."]}}